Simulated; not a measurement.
{"formula": "Ni3Pt7", "space_group": "C2/m", "property": "a calculation that gave no result", "of": {"calculation": "small strains"}, "method": {"name": "small strains, for the crystal as relaxed in r²SCAN", "program": "The DFT code for the ground state"}, "notes": ["The remaining notes are on the crystal's structure and ground state.", "r²SCAN can give a metal moments that are too large, or that the real one lacks, and can choose the wrong order."], "structure": {"cell": {"a": 13.837, "b": 3.852, "c": 5.409, "beta": 101.96}, "sites": [["Ni", "2a", 0, 0, 0], ["Ni", "4i", 0.2, 0, 0.6044], ["Pt", "2c", 0, 0, 0.5], ["Pt", "4i", 0.2031, 0, 0.1123], ["Pt", "4i", 0.3928, 0, 0.6833], ["Pt", "4i", 0.4038, 0, 0.1889]], "relaxed_in": "r²SCAN", "starting_structure": "a calculated one from the Alexandria database"}, "ground_state": {"method": "r²SCAN", "program": "dft", "energy_above_hull_meV_per_atom": 22, "magnetic_order": "ferromagnetic"}, "notes_on_the_results": {"notes": ["A strained cell's electrons did not reach self-consistency."]}, "run_times": {"this_calculation": ["r²SCAN relaxation in a fixed cell for the elastic constants, 5 runs (10 atoms, 1,960 k-points, spin-polarised): from 15 min (5 steps) to 62 min (6 steps) on 16 vCPUs (AMD EPYC), summing to 2.2 h.", "r²SCAN relaxation in a fixed cell for the elastic constants, with its SCF unconverged, 6 runs (10 atoms, 1,960 k-points, spin-polarised): 10 to 47 min each on 16 vCPUs (AMD EPYC), summing to 2.7 h.", "Together these used 78 vCPU-hours."]}}